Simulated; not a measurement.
{"formula": "Co2Ni4Ga2C", "space_group": "P4/mmm", "property": "band gap", "method": {"name": "HSE06, without phonons or spin–orbit coupling", "program": "dft", "known_error": "In our tests HSE06 closed several narrow gaps, of up to 0.3 eV, and an optical one of 0.75 eV. A zero can also be false where the real crystal has a lower symmetry."}, "notes": ["The remaining notes are on the crystal's structure and ground state.", "r²SCAN puts the magnetic metals Cr, Fe and Co too low in energy beside many of their compounds, so one that has been made can seem unstable, most of all where that element is among its competing phases.", "r²SCAN can give a metal moments that are too large, or that the real one lacks, and can choose the wrong order."], "caution": "Some of these results are doubtful; see the notes after them.", "values": {"band_gap_eV": 0.0, "sizes_of_the_largest_moments_within_atomic_spheres_μB": {"Co": 1.51, "Ni": 0.73}}, "structure": {"cell": {"a": 3.674, "c": 7.075}, "sites": [["Co", "2e", 0, 0.5, 0.5], ["Ni", "2f", 0, 0.5, 0], ["Ni", "2g", 0, 0, 0.237], ["Ga", "2h", 0.5, 0.5, 0.2382], ["C", "1b", 0, 0, 0.5]], "relaxed_in": "r²SCAN", "starting_structure": "a calculated one, made by putting other elements into a structure from the Materials Project or the Crystallography Open Database and relaxing it with the learned potential PET-OMat"}, "ground_state": {"method": "r²SCAN", "program": "dft", "energy_above_hull_meV_per_atom": 76, "band_gap_eV": 0.0, "magnetic_order": "antiferromagnetic"}, "notes_on_the_results": {"notes": ["HSE06's result is from a start with a U on the d or f orbitals (but none in the result), which ends 6 meV per atom below the usual start, with no atom moved.", "The moments change markedly in HSE06: one on Co is 1.51 μB, against 0.57 μB in r²SCAN.", "In a metal a hybrid usually overstates the moments of d electrons, so the larger moment needn't be the right one.", "HSE06's run for the gap ends with other moments than the ground state's: the net moment per formula unit goes from 0.00 to 0.48 μB."]}, "run_times": {"this_property": ["HSE06 single point with band energies, 2 runs (18 atoms, 90 k-points, bands at 11 k-points, spin-polarised): 3.1 to 4.4 min each on 16 vCPUs (AMD EPYC).", "HSE06 single point (18 atoms, 90 k-points, spin-polarised): 4.8 min on 16 vCPUs (AMD EPYC).", "Together these used 3.3 vCPU-hours."]}}